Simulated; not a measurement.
{"formula": "Ba4ZnGa", "space_group": "P4/mmm", "property": "electric field gradients and quadrupole couplings", "method": {"name": "r²SCAN+rVV10", "program": "dft", "known_error": "These runs use the DFT code's usual PAW data, as the ground state did."}, "notes": ["The gradients are for atoms at rest. Vzz is the tensor's principal value of largest size. A coupling is the size of eQVzz/h, for the isotope's tabulated quadrupole moment Q (Stone, IAEA, INDC(NDS)-0833, 2021). A site's number counts its element's sites in the structure's order.", "The gradients are those of the magnetic state, whose order, uneven filling of the orbitals or slight distortion can give a site a gradient or an asymmetry that the structure's symmetry forbids. Where it makes a site's atoms differ, the largest is given. An NQR line leaves out the hyperfine field of that order, which would split it."], "caution": "Some of these results are doubtful; see the notes after them.", "values": {"sites": {"Ba1": {"Vzz_1e21_V_per_m2": 2.09, "asymmetry": 0.0, "isotope": "137Ba", "quadrupole_coupling_size_MHz": 11.9, "highest_NQR_line_MHz": 5.96}, "Ba2": {"Vzz_1e21_V_per_m2": 2.12, "asymmetry": 0.0, "isotope": "137Ba", "quadrupole_coupling_size_MHz": 12.1, "highest_NQR_line_MHz": 6.05}, "Zn": {"Vzz_1e21_V_per_m2": 0.79, "asymmetry": 0.0, "isotope": "67Zn", "quadrupole_coupling_size_MHz": 2.34, "highest_NQR_line_MHz": 0.703}, "Ga": {"Vzz_1e21_V_per_m2": -2.45, "asymmetry": 0.0, "Vzz_axis": "along c", "isotope": "69Ga", "quadrupole_coupling_size_MHz": 10.1, "highest_NQR_line_MHz": 5.06}}}, "structure": {"cell": {"a": 4.111, "c": 15.169}, "sites": [["Ba", "2g", 0, 0, 0.3765], ["Ba", "2h", 0.5, 0.5, 0.125], ["Zn", "1a", 0, 0, 0], ["Ga", "1d", 0.5, 0.5, 0.5]], "relaxed_in": "r²SCAN+rVV10", "starting_structure": "a calculated one from the Alexandria database"}, "ground_state": {"method": "r²SCAN+rVV10", "program": "dft", "energy_above_hull_meV_per_atom": 6, "magnetic_order": "ferromagnetic", "kind_of_order_is_decided_in_this_method": false}, "notes_on_the_results": {"notes": ["At Ga, a coarser mesh of k-points changes the gradient by 9%.", "At Ba1, Ba2 and Zn, a coarser mesh of k-points may change the gradient by up to a quarter, or by 0.04 × 10²¹ V/m² where it is small.", "The remaining notes are on the crystal's structure and ground state.", "The magnetic order is undecided, since the lowest states are too close to rank with confidence. DFT often gives a metal weak moments that the real one lacks, so this one's may not be real."]}, "run_times": {"this_property": ["r²SCAN+rVV10 single point with electric field gradients (6 atoms, 1,568 k-points, spin-polarised): 5.1 min on 4 vCPUs (Intel Xeon).", "r²SCAN+rVV10 single point with electric field gradients on a coarser k-mesh as a check (6 atoms, 726 k-points, spin-polarised): 79 s on 4 vCPUs (Intel Xeon).", "Together these used 26 vCPU-minutes."]}}